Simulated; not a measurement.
{"material": "A free film of polar orthorhombic (Pca2₁) HfO2 with (110) faces, 8 layers of cations thick, at its crystal's own lattice, with 1 × (O replaced by 2 Cl) on each face of the cell", "series": ["A free film of polar orthorhombic (Pca2₁) HfO2 with (110) faces, 8 layers of cations thick, at its crystal's own lattice, with both faces ended alike. What changes is the ending.", "A free film of HfO2 with faces that come from the fluorite cube's {110}, 8 layers of cations thick, at its crystal's own lattice, with 1 × (O replaced by 2 Cl) on each face of the cell. What changes is the phase and its face.", "A free film of a compound in the phase polar orthorhombic (Pca2₁) with (110) faces, 8 layers of cations thick, at its crystal's own lattice, with 1 × (O replaced by 2 Cl) on each face of the cell. What changes is the compound."], "method": "Plane-wave PAW DFT in VASP 6.6.1, with static nuclei and a 600 eV cutoff, on a neutral periodic film of Hf16O30Cl4 with 14 Å of vacuum and a dipole correction. It was cut from the crystal's r²SCAN+rVV10 structure (indexed on a cell of 5.225, 5.015 and 5.038 Å at 90.0°, 90.0° and 90.0°), with a face of 5.038 × 7.242 Å at 90.0°. Energies are on a 2×1 k-mesh that is shifted off Γ. Levels are on a 2×2 one with Γ, which can miss a band's edge, and so are HSE06's energies, as differences from r²SCAN+rVV10's. One-shot HSE06 is HSE06's energy and levels on r²SCAN+rVV10's orbitals, without self-consistency. There is no vibrational energy, substrate or electrode. The learned potential PET-MAD, with an electrostatic term of ours, relaxed 572 arrangements of a face on 2 cuts of the crystal, with the inside held, and then 24 whole films. With its steps, r²SCAN+rVV10 relaxed 1 structure. No larger cell was searched, and no other phase unless the film fell into it. Every atom was free, with no symmetry. The other functionals' values are single points on that structure and on its crystal's. By our own marks, a film keeps its phase if at most a twentieth of its middle layers' bonds break, as few are new, and as vectors they lie within 0.35 Å of the crystal's on average. A bond that moves by over 1.2 Å counts as broken.", "known_errors": ["We have no measured energy for this sort of ending.", "The crystals' ionisation energies in HSE06, one-shot or self-consistent, against 9 from photoemission on oxides and GaN: 7% off on average (our mark is 10%), and 3 are too large in size; the changes between them are 71% off (mark 50%), and 24 of 27 go the right way. This missed our marks.", "A search with twice the effort, from another seed, found a lower form, by over 0.02 J/m², in 3 of 34 films with an ending or moved ions that keep their phase. The largest gain was 0.09 J/m², or 8% of their mean surface energy.", "The records give the forms so found, but a film with no such start may have missed as much.", "In PBEsol, Quantum ESPRESSO's energies for each area differ from VASP's by 1.1% on average, in 82 of our bare films.", "On average over the 348 of our bare HfO2 films that had both, one-shot HSE06 differs from self-consistent HSE06 by 0.3% in the energy for each area, +0.05 eV (+0.6%) in the ionisation energy and +0.13 eV (+2.5%) in the gap.", "Another code, our DFT code, with its own PAW files, puts the polar, antipolar and tetragonal crystals' r²SCAN+rVV10 energies over the monoclinic's within 2.1 meV per cation of VASP's, and within 3.5%."], "thickness_at_the_crystal's_density_nm": 1.45, "r²SCAN+rVV10_phase": "Of the 78 bonds that its middle has as cut, it has broken 0, and it has made 0 new. As vectors they lie 0.09 Å from the crystal's. The coordination there is 6.8. So it keeps its phase.", "energies": {"about": "The film's energy over that of its crystal and the gases, for the area of its two faces, so it's their mean. The cell takes up 4 HCl and gives off 2 H2O, as free molecules at 0 K.", "surface_energy_J_per_m2": {"r²SCAN+rVV10": 0.823, "r²SCAN": 0.663, "PBEsol": 0.601, "LDA": 0.704, "one-shot HSE06": 0.542, "spread_as_percent_of_the_main_value": 34}, "the_compound's_usual_phase": "monoclinic (P2₁/c)", "the_film's_energy_over_that_phase's_crystal_and_the_gases_meV_per_cation": {"r²SCAN+rVV10": 279.2, "r²SCAN": 250.5, "PBEsol": 231.1, "LDA": 248.8, "one-shot HSE06": 226.1}, "its_own_crystal's_part_of_that_meV_per_cation": {"r²SCAN+rVV10": 44.8, "r²SCAN": 61.7, "PBEsol": 60.0, "LDA": 48.6, "one-shot HSE06": 71.9}, "coverage": "2.74 × (O replaced by 2 Cl) per nm²", "energy_of_the_change_from_the_bare_film_eV": {"for": "each (O replaced by 2 Cl)", "r²SCAN+rVV10": -2.847, "r²SCAN": -2.64, "PBEsol": -2.462, "LDA": -2.663, "one-shot HSE06": -2.574, "methods_agree_on_the_sign": "yes"}}, "r²SCAN+rVV10_stress": {"about": "The film's stress beyond its crystal's, as the mean of its two faces. It's positive where a face would shrink, and x is along the cell's first axis.", "surface_stress_N_per_m": {"xx": -1.8, "yy": 0.08, "xy": -0.01}}, "r²SCAN+rVV10_polarisation": {"cations'_mean_shift_against_the_anions_along_x_y_and_the_normal_A": {"in_the_crystal": [-0.287, 0.0, 0.0], "in_the_film's_middle": [-0.266, 0.0, 0.0]}, "about_that_shift": "The film's is the crystal's, plus the mean change in each middle cation's offset from the centre of the 8 anions that are its nearest in the unstrained crystal.", "that_shift_in_the_middle_along_the_crystal's_as_percent_of_it": 93}, "levels_eV": {"the_top's_vacuum_over_the_bottom's": {"r²SCAN+rVV10": 0.0, "r²SCAN": 0.0, "PBEsol": 0.01, "LDA": 0.01}, "about_the_edges": "Against the vacuum beside each face. The film's own edges are its last filled and first empty levels, wherever in the film they lie. The crystal's edges are those of the bulk, placed by the mean potential at the middle layers' cations, so they leave out surface states and confinement.", "the_film's_own_edges": {"r²SCAN+rVV10": {"top": {"ionisation_energy": 8.35, "electron_affinity": 3.98}, "bottom": {"ionisation_energy": 8.35, "electron_affinity": 3.98}, "gap": 4.37}, "one-shot HSE06": {"top": {"ionisation_energy": 9.02, "electron_affinity": 3.49}, "bottom": {"ionisation_energy": 9.02, "electron_affinity": 3.49}, "gap": 5.53}}, "the_crystal's_edges": {"r²SCAN+rVV10": {"top": {"ionisation_energy": 8.89, "electron_affinity": 3.88}, "bottom": {"ionisation_energy": 8.89, "electron_affinity": 3.88}, "gap": 5.01}, "one-shot HSE06": {"top": {"ionisation_energy": 9.64, "electron_affinity": 3.37}, "bottom": {"ionisation_energy": 9.64, "electron_affinity": 3.37}, "gap": 6.27}}, "change_in_the_crystal's_ionisation_energy_from_the_bare_film_as_the_faces'_mean": {"r²SCAN+rVV10": 2.65, "one-shot HSE06": 2.65, "methods_agree_on_the_sign": "yes"}}, "r²SCAN+rVV10_structure": {"about": "Coordinations are Hoppe's effective ones, with their weighted bond lengths. An anion's charge is Bader's, with its hydrogens'. A face's anions are those down to 1.2 Å under its outer layer of cations.", "space_group_within_0.05_A": "P2_1", "its_cut_leaves_two_like_faces": true, "the_crystal": {"coordination": 6.8, "bond_A": 2.131, "bader_charge_e": 2.66, "anions": ["4 O on 3 cations at 2.10 Å, -1.32 e", "4 O on 4 cations at 2.17 Å, -1.34 e"]}, "layers_of_cations_from_the_top": {"coordination": [5.8, 6.3, 6.8, 6.8, 6.8, 6.8, 6.3, 5.8], "bond_A": [2.156, 2.123, 2.128, 2.128, 2.129, 2.128, 2.124, 2.155], "bader_charge_e": [2.6, 2.64, 2.66, 2.66, 2.66, 2.66, 2.64, 2.6]}, "spacings_between_them_A": [1.507, 2.078, 1.568, 2.049, 1.568, 2.078, 1.506], "their_changes_from_the_crystal's_percent": [-4.1, 1.5, -0.2, 0.1, -0.2, 1.5, -4.1], "each_face's_anions_and_any_foreign_ones_inside": {"top": ["1 Cl on 1 cation at 2.36 Å, -0.64 e", "1 Cl on 2 cations at 2.68 Å, -0.69 e", "4 O on 3 cations at 2.08 Å, -1.29 e"], "bottom": ["1 Cl on 1 cation at 2.36 Å, -0.64 e", "1 Cl on 2 cations at 2.68 Å, -0.69 e", "4 O on 3 cations at 2.08 Å, -1.29 e"]}, "cell_A": [[5.038, 0.0, 0.0], [0.0, 7.242, 0.0], [0.0, 0.0, 31.2]], "fractional_positions": {"Cl": "0.7101 0.8061 0.7756; 0.1215 0.1422 0.7309; 0.6220 0.1017 0.2692; 0.2103 0.4379 0.2244", "O": "0.4890 0.5120 0.7071; 0.9697 0.5113 0.6992; 0.5996 0.0145 0.6851; 0.0921 0.8100 0.6689; 0.9924 0.2618 0.6419; 0.4917 0.3037 0.6392; 0.5769 0.7000 0.6390; 0.4990 0.0054 0.5932; 0.0935 0.6009 0.5932; 0.0003 0.9815 0.5889; 0.6066 0.4859 0.5650; 0.1102 0.2789 0.5511; 0.4960 0.7800 0.5264; 0.6116 0.1558 0.5238; 0.9964 0.7623 0.5222; 0.4964 0.4815 0.4778; 0.1116 0.0881 0.4762; 0.9960 0.4637 0.4736; 0.6103 0.9649 0.4489; 0.1062 0.7579 0.4349; 0.5002 0.2623 0.4111; 0.5931 0.6431 0.4068; 0.9987 0.2382 0.4068; 0.0763 0.5435 0.3610; 0.9917 0.9401 0.3608; 0.4925 0.9819 0.3582; 0.5918 0.4339 0.3310; 0.0995 0.2293 0.3148; 0.4695 0.7325 0.3008; 0.9888 0.7318 0.2929", "Hf": "0.7379 0.7456 0.7015; 0.7255 0.2905 0.6944; 0.2423 0.5335 0.6528; 0.2622 0.0384 0.6465; 0.7518 0.2376 0.5849; 0.7456 0.7534 0.5812; 0.2468 0.0103 0.5345; 0.2456 0.5284 0.5311; 0.7456 0.7153 0.4689; 0.7466 0.2334 0.4654; 0.2455 0.4904 0.4188; 0.2518 0.0061 0.4151; 0.7621 0.2054 0.3535; 0.7420 0.7103 0.3472; 0.2253 0.9534 0.3056; 0.2376 0.4982 0.2985"}}, "run_times": ["a crystal's r²SCAN+rVV10 relaxation in VASP, with steps from PET-MAD (12 atoms): 430 s on 8 vCPUs (AMD EPYC).", "a search of the faces with the learned potential PET-MAD, 7 runs (48 to 50 atoms): 126 to 233 s each on 16 vCPUs (AMD EPYC, Intel Xeon).", "a film's r²SCAN+rVV10 relaxation in VASP, with steps from PET-MAD, 2 runs (48 to 50 atoms): 416 to 419 s each on 16 vCPUs (AMD EPYC).", "relaxations with the learned potential PET-MAD, 6 runs (48 to 50 atoms): 26 to 71 s each on 8 vCPUs (AMD EPYC, Intel Xeon).", "a film's single points in VASP, in r²SCAN+rVV10, r²SCAN, PBEsol and the LDA, with Bader's charges by critic2, 2 runs (48 to 50 atoms): 598 to 635 s each on 16 vCPUs (AMD EPYC).", "a film's one-shot HSE06 single point in VASP, after one in r²SCAN+rVV10, 2 runs (48 to 50 atoms): 619 to 1,005 s each on 16 vCPUs (AMD EPYC).", "a crystal's single points in VASP, in r²SCAN+rVV10, r²SCAN, PBEsol and the LDA, with Bader's charges by critic2, 2 runs (12 atoms): 138 to 257 s each on 8 vCPUs (AMD EPYC, Intel Xeon).", "a crystal's one-shot HSE06 single point in VASP, after one in r²SCAN+rVV10, 3 runs (12 atoms): 124 to 135 s each on 8 vCPUs (AMD EPYC, Intel Xeon).", "a crystal's r²SCAN+rVV10 relaxation in VASP, with steps from PET-MAD (12 atoms): 473 s on 16 vCPUs (AMD EPYC).", "a crystal's single points in VASP, in r²SCAN+rVV10, r²SCAN, PBEsol and the LDA, with Bader's charges by critic2 (12 atoms): 176 s on 16 vCPUs (AMD EPYC).", "a film's HSE06 single point in VASP, after one in r²SCAN+rVV10 (48 atoms): 3,309 s on 32 vCPUs (Intel Xeon).", "a crystal's HSE06 single point in VASP, after one in r²SCAN+rVV10 (12 atoms): 1,012 s on 32 vCPUs (AMD EPYC).", "a molecule's r²SCAN+rVV10 relaxation in VASP, and its single points in the other functionals, 2 runs (2 to 3 atoms): 239 to 457 s each on 16 vCPUs (AMD EPYC)."]}